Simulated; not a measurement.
{"formula": "HfZrFeRu", "space_group": "F-43m", "property": "altermagnetism and spin splitting", "method": {"name": "r²SCAN", "program": "dft", "known_error": "Its classing of a given order agreed with a second analysis for all 137 antiferromagnets in our tests, so it is as sure as the calculated order and structure."}, "notes": ["The values leave out spin–orbit coupling.", "The remaining notes are on the crystal's structure and ground state.", "r²SCAN puts the magnetic metals Cr, Fe and Co too low in energy beside many of their compounds, so one that has been made can seem unstable, most of all where that element is among its competing phases.", "r²SCAN can give a metal moments that are too large, or that the real one lacks, and can choose the wrong order."], "caution": "The crystal's structure or ground state is in some doubt; see the notes after the results.", "structure": {"cell": {"a": 6.418}, "sites": [["Hf", "4a", 0, 0, 0], ["Zr", "4b", 0.5, 0.5, 0.5], ["Fe", "4c", 0.25, 0.25, 0.25], ["Ru", "4d", 0.75, 0.75, 0.75]], "relaxed_in": "r²SCAN", "starting_structure": "a calculated one from the Alexandria database"}, "values": {"is_altermagnet": false, "largest_spin_moment_within_a_sphere_μB": 1.28}, "ground_state": {"method": "r²SCAN", "program": "dft", "energy_above_hull_meV_per_atom": 93, "magnetic_order": "antiferromagnetic"}, "notes_on_the_results": {"notes": ["In the calculated order, spins are opposed in 2/3 of the Fe–Fe pairs at 4.54 Å and in none at 6.42 Å. The real crystal's pattern can be another.", "It isn't an altermagnet, since a translation takes one spin's atoms to the other's, which makes the two spins' bands the same at every k-point. None of the orders that were searched is one.", "The remaining notes are on the crystal's structure and ground state.", "In its magnetic order, a distortion strains the crystal by up to 0.3%, which is averaged out in the structure that is given."]}}